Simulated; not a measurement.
{"formula": "V4O7F5", "space_group": "P1", "property": "relaxed structure and formation energy", "method": {"name": "r²SCAN+U (U = 1 eV on V)", "program": "dft", "known_error": "On oxides and halides with a U in our tests, it missed measured formation enthalpies by 0.03 eV per atom and volumes by 1% on average. Its competing phases and elements may have used any of our builds. Put on one zero, their energies agreed within 0.13 meV per atom in nine of ten, but about one magnetic run in fifty ended in another state."}, "notes": ["The hull is built from a list of measured and predicted phases of these elements, in the same method. Most of those were relaxed by a learned potential and then loosely by DFT, which in a few left the potential's cell as it was.", "The energies of the metals with a U, and of O₂, F₂ and Cl₂, each have a shift that is fitted to measured formation enthalpies.", "In our tests on fluorides of Cr and Co, the method favoured the metal's higher valence by about 0.2 eV per metal atom, which bears on the energy above the hull.", "A label such as V1 counts that element's sites, in the structure's order.", "The formation energy is relative to V's fitted energy, O₂'s fitted energy and F₂'s fitted energy.", "Its gap is called direct or indirect in the zone of the magnetic cell, which is twice as large as the crystal's primitive cell and folds its bands.", "In our tests on six oxides and oxyhalides of Ti or V with one d electron, the gap in r²SCAN with a U was 0.1 to 0.7 eV too narrow in three, but about 0.8 too wide in the three whose measured gaps are only 0.1 to 0.2 eV.", "r²SCAN+U can choose the wrong magnetic order, or give one to a crystal that really has none.", "A U can give moments to a compound with one d electron that really has none, as it does the metal SrVO₃, and VO₂, whose ions really pair."], "caution": "Some of these results are doubtful; see the notes after them.", "values": {"formation_energy_eV_per_atom": -2.534, "energy_above_hull_meV_per_atom": 41, "band_gap_eV": 1.2, "gap_is_direct": false, "least_direct_gap_eV": 1.33, "density_g_per_cm3": 3.48, "volume_Å3_per_atom": 12.25, "magnetic_order": "antiferromagnetic", "kind_of_order_is_decided_in_this_method": true, "net_moment_μB_per_formula_unit": 0.0, "dimensions_of_bonding": 3, "is_polar": true, "nearest_neighbours_Å": {"V–O": 1.6, "V–F": 1.89}, "neighbours": {"V1": "3 O (1 at 1.60, 1 at 1.88 and 1 at 2.23 Å) and 3 F (1 at 1.93, 1 at 1.94 and 1 at 1.98 Å) [VO₃F₃ octahedron, uneven bonds, angles 79 to 102°]", "V2 and V4": "4 O (2 at 1.61 to 1.65 and 2 at 2.06 to 2.25 Å, the nearest two 104° apart) and 2 F at 1.92 to 1.93 Å [VO₄F₂ octahedron, uneven bonds, angles 76 to 104°]", "V3": "3 O (1 at 1.60, 1 at 1.68 and 1 at 2.25 Å, the nearest two 104° apart) and 3 F (1 at 1.89, 1 at 1.92 and 1 at 2.00 Å) [VO₃F₃ octahedron, uneven bonds, angles 77 to 104°]", "O1, O3, O4, O5, O6 and O7": "2 V (1 at 1.60 to 1.65 and 1 at 2.06 to 2.25 Å) (149 to 159° apart)", "O2": "2 V at 1.68 and 1.88 Å (155° apart)", "F1, F2, F3, F4 and F5": "2 V at 1.89 to 2.00 Å (142 to 157° apart)"}, "shortest_distances_of_other_pairs_Å": {"V–V": 3.48}, "lowest_mixture_of_other_formulas": [{"formula": "V2O3F4", "space_group": "C2/c", "share_of_atoms": 0.422, "formation_energy_eV_per_atom": -2.61, "structure_is_from": "our own calculations"}, {"formula": "V2O5", "space_group": "P4/n", "share_of_atoms": 0.328, "formation_energy_eV_per_atom": -2.296, "structure_is_from": "our own calculations"}, {"formula": "VOF2", "space_group": "Cc", "share_of_atoms": 0.25, "formation_energy_eV_per_atom": -2.88, "structure_is_from": "our own calculations"}], "energy_above_that_mixture_meV_per_atom": 41}, "structure": {"cell": {"a": 5.066, "b": 5.217, "c": 7.421, "alpha": 88.02, "beta": 89.57, "gamma": 88.63}, "sites": [["V", "1a", 0, 0, 0], ["V", "1a", 0.06, 0.9926, 0.4949], ["V", "1a", 0.4739, 0.5205, 0.9287], ["V", "1a", 0.5554, 0.4859, 0.4284], ["O", "1a", 0.108, 0.0105, 0.7086], ["O", "1a", 0.2279, 0.7099, 0.0043], ["O", "1a", 0.2966, 0.7966, 0.4259], ["O", "1a", 0.4189, 0.5094, 0.717], ["O", "1a", 0.6155, 0.5078, 0.2156], ["O", "1a", 0.7329, 0.2344, 0.4998], ["O", "1a", 0.9286, 0.0111, 0.2105], ["F", "1a", 0.2284, 0.3045, 0.4149], ["F", "1a", 0.3212, 0.2081, 0.0077], ["F", "1a", 0.7167, 0.7982, 0.911], ["F", "1a", 0.797, 0.7319, 0.5123], ["F", "1a", 0.8055, 0.3057, 0.917]], "relaxed_in": "r²SCAN+U (U = 1 eV on V)", "before_relaxation": {"source": "a calculated one from the Materials Project", "space_group": "P1", "cell": {"a": 5.2, "b": 5.313, "c": 7.582, "alpha": 88.3, "beta": 89.58, "gamma": 88.32}, "sites": [["V", "1a", 0, 0, 0], ["V", "1a", 0.05, 0.9894, 0.4941], ["V", "1a", 0.4771, 0.5191, 0.9326], ["V", "1a", 0.5457, 0.4834, 0.431], ["O", "1a", 0.0904, 0.0071, 0.7102], ["O", "1a", 0.228, 0.709, 0.0013], ["O", "1a", 0.2927, 0.7908, 0.4316], ["O", "1a", 0.4321, 0.508, 0.7181], ["O", "1a", 0.5979, 0.5042, 0.2161], ["O", "1a", 0.7273, 0.2279, 0.4963], ["O", "1a", 0.9354, 0.0082, 0.2142], ["F", "1a", 0.2229, 0.3008, 0.4227], ["F", "1a", 0.3149, 0.2102, 0.0042], ["F", "1a", 0.7119, 0.7992, 0.9202], ["F", "1a", 0.7952, 0.7247, 0.5065], ["F", "1a", 0.8031, 0.306, 0.9242]]}}, "notes_on_the_results": {"notes": ["DFT reaches this structure both by itself and after a learned potential has taken the relaxation's first steps. No distortion of lower symmetry was looked for, except any that an order of spins or orbitals brings, so the crystal may be unstable against one.", "Through their 3 O and 3 F, V1 and V3 each share corners with 6 V (V–O/F–V 145 to 156°). Through their 4 O and 2 F, V2 and V4 each share corners with 6 V (V–O/F–V 142 to 159°).", "The strongest bonds, judged by their lengths, form a three-dimensional network, which would be layers without the V–O bonds of 2.23 Å or more.", "Another structure of this formula, one from the Materials Project in space group P1 too but with its atoms arranged differently, lies 30 meV per atom below the crystal. That structure has a formation energy of −2.564 eV per atom and 12.3 Å³ per atom, and is listed with 16 atoms in its primitive cell. On its own mesh of k-points, that structure's gap is 0.8 eV in r²SCAN+U (a full calculation may find another magnetic order, and a gap that differs by about 1 eV).", "The V₂O₅ in the mixture lies 11 meV per atom below a measured form, which is in space group Pmmn (COD 2020756).", "Occupations of the d shells' natural orbitals, out of 1 for each spin, with U = 1 eV on V: V1, majority 0.91, 0.36, 0.31, 0.29, 0.20 and minority 0.32, 0.24, 0.22, 0.20, 0.09; V2, 0.39, 0.34, 0.31, 0.28, 0.25 in both spins; V3, majority 0.41, 0.38, 0.33, 0.29, 0.27 and minority 0.37, 0.32, 0.28, 0.27, 0.20; V4, 0.39, 0.35, 0.31, 0.28, 0.25 in both spins.", "The electrons with a U may settle in several states, and this is the lowest that a search found in this cell."]}, "run_times": {"relaxation_and_ground_state": ["The learned potential PET-OMat, first guess at the structure, which DFT may not use (16 atoms): 9 s on 4 vCPUs (Intel Xeon).", "r²SCAN+U single point, 19 runs: from 5 s (16 atoms, 60 k-points, spin-polarised, light settings) to 50 s (16 atoms, 480 k-points) on 16 vCPUs, summing to 7.2 min.", "r²SCAN+U single point (16 atoms, 60 k-points, light settings): 22 s on 4 vCPUs (Intel Xeon).", "r²SCAN+U search for the lowest filling of the orbitals, 3 runs (spin-polarised, light settings): from 32 s (16 atoms, 18 k-points) to 40 s (32 atoms, 8 k-points) on 4 vCPUs (Intel Xeon), summing to 1.7 min.", "r²SCAN+U relaxation, 4 runs (16 atoms): from 22 s (60 k-points, 8 steps) to 39 s (36 k-points, spin-polarised, 7 steps) on 16 vCPUs (Intel Xeon), summing to 2.1 min.", "r²SCAN+U single point with band energies, 3 runs (32 atoms, 96 k-points, spin-polarised): from 34 s (bands at 30 k-points) to 67 s (bands at 29 k-points) on 16 vCPUs, summing to 2.4 min.", "Together these used 3.3 vCPU-hours."]}}